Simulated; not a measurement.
{"material": "amorphous SiO₂/largely crystalline HfO₂ with an oxide layer of 50% Ge and 50% Lu", "family": "dipole layers between amorphous silica and largely crystalline hafnia", "design": {"dopant": "Ge", "codopant": "Lu", "share": 50}, "added_cations_1e14_per_cm2": {"Ge": 3.63, "Lu": 3.63}, "method": "Learned potentials made this structure. NEP89 quenched the two films, and PET-MAD relaxed them, and then, with every mass set to 25 u, melted the middle of the stack at 5000 K, held it at 3200 K for 4.5 ps, cooled it to 1400 K in 9 ps and then to 100 K, and relaxed it. r²SCAN at 500 eV (PAW, Γ point, dipole correction) then relaxed it for up to 12 steps, towards 0.12 eV/Å. Atoms tagged 0 stayed where the potentials put them, and those tagged 2 moved as one body. The undoped stacks' and crystalline oxides' values were calculated beforehand in the DFT code, with the same PAW files. A threshold shift is the vacuum step of a blank, which is the same stack with a layer of HfO₂, less this stack's.", "check_against_measurements": "This method missed its check: for six elements, differences between mean shifts were 0.32 V off, where 0.25 was allowed and predicting no change gives 0.44. That supports a large change's direction, and not its size. The other quantities are unchecked. No measured shift was compared for Ge. No measured shift was compared for Lu.", "limits": "There is no silicon channel, gate metal or fixed charge, and the layer was put at the interface by hand. The potentials have no explicit long-range electrostatics. PET-MAD's energies favour large dipoles more than r²SCAN's do, so it probably exaggerates differences between layers. The slab's free faces can set its gap. The melt's height is fixed by an assumed volume for each oxide, which the added thickness mostly repeats.", "note": "This is one small glass. Its step scatters from glass to glass by 0.6 to 1.2 V, depending on the layer, so only the mean of many is a prediction. A state's shares are as the DFT code divides it among the atoms, and another division would give other shares.", "zero_of_the_shifts": "The blank only adds HfO₂ to HfO₂, which should shift nothing, yet its vacuum step lies 0.26 ± 0.05 V from that of the stack with no layer, for an unknown cause. So the zero of these shifts is unsure by about that much, and those from the blank were mostly more negative than the measured ones. This layer's mean shift is negative from the blank and positive from the stack with no layer, so the calculation doesn't show which way it moves a threshold.", "threshold_shift_of_all_cells_V": {"mean": -0.124, "standard_error": 0.075, "cells": 124, "mean_from_the_stack_with_no_layer": 0.142}, "r2SCAN": {"vacuum_step_hafnia_less_silica_eV": -1.355, "slab_gap_eV": 3.981, "highest_filled_state_shares": {"O": 0.96, "Si": 0.0, "Hf": 0.04, "Ge": 0.0, "Lu": 0.0}, "lowest_empty_state_shares": {"O": 0.43, "Si": 0.0, "Hf": 0.57, "Ge": 0.0, "Lu": 0.0}, "threshold_shift_V": 0.379, "largest_force_left_eV_per_angstrom": 0.104, "dopants": {"Ge": {"effective_coordination_number": 3.97, "oxygen_bond_angstrom": 1.742, "share_of_its_oxygens_on_Si": 0.67, "share_of_its_oxygens_on_Hf": 0.2}, "Lu": {"effective_coordination_number": 5.18, "oxygen_bond_angstrom": 2.215, "share_of_its_oxygens_on_Si": 0.32, "share_of_its_oxygens_on_Hf": 0.89}}, "Si_O_Si_bridges": 38, "oxygens_on_one_Si": 20, "O_O_bonds": 0}, "structure_from_the_learned_potentials": {"cell_angstrom": [10.5, 10.5, 29.0], "elements": "O O O O O O Si O Si Si Si O O O O O Si Si Si O O O O O O Si Si Si O O O Si O O O O Si O O O O Si O O O O Si Si O O Si Si O O Si O O O O O Si Si Si Si O O O Si O O O Si O O Hf O O Hf O Hf O O O Hf O Hf O O O O Hf O Hf Hf Hf Hf O O O O O O Hf O O O Hf O Hf O O O O Hf O O Hf Hf O O O Hf O O Hf O Hf O O O Hf Hf O O O Hf Hf O O O O Hf O O O Ge O Lu Lu O O O O O Ge O O Ge Lu O O O Ge O Lu O", "tags": "1011100110110100010100100110001000010111100100001000111100111110010101012111221222212211122121112112112221111211222212122112211221112212211122211111111111111111111111", "positions_angstrom": [[7.747, 2.604, 9.711], [5.072, 6.774, 6.404], [5.802, 5.748, 9.676], [7.882, 4.302, 11.605], [1.664, 7.512, 12.325], [7.881, 7.636, 6.067], [1.552, 8.604, 6.41], [3.488, 6.416, 10.64], [4.239, 5.345, 9.685], [4.148, 9.952, 6.242], [8.232, 10.491, 11.55], [7.871, 7.227, 17.62], [2.979, 3.093, 6.311], [7.178, 9.637, 12.386], [3.766, 5.393, 8.134], [9.77, 1.144, 8.499], [4.413, 2.364, 6.543], [5.822, 8.813, 12.152], [8.202, 1.289, 8.903], [4.012, 3.853, 10.309], [1.189, 4.68, 7.893], [5.832, 3.13, 6.235], [3.389, 1.782, 12.413], [2.469, 7.542, 7.274], [9.342, 5.638, 5.346], [4.584, 2.649, 16.562], [3.546, 0.292, 11.764], [9.357, 4.074, 5.793], [6.7, 7.83, 8.259], [0.802, 9.751, 7.273], [1.092, 6.534, 9.861], [0.252, 5.694, 8.754], [4.373, 0.968, 5.695], [9.897, 6.681, 7.754], [2.63, 5.498, 5.811], [8.001, 6.776, 10.438], [3.447, 0.871, 8.696], [8.274, 1.556, 12.031], [0.742, 9.913, 9.87], [5.962, 2.513, 11.769], [1.644, 3.515, 14.265], [7.42, 2.819, 6.515], [1.883, 1.278, 8.513], [4.095, 4.24, 13.189], [0.444, 3.66, 5.705], [4.423, 2.023, 8.131], [1.805, 4.212, 6.436], [0.62, 0.262, 8.512], [5.79, 8.228, 10.655], [3.784, 10.035, 7.835], [9.432, 7.019, 6.214], [6.34, 7.835, 6.681], [5.682, 7.624, 13.232], [9.707, 4.914, 9.755], [6.594, 7.161, 9.734], [6.691, 9.535, 18.322], [8.34, 2.939, 5.107], [7.462, 1.465, 7.448], [1.24, 8.404, 16.545], [3.826, 0.524, 10.21], [2.558, 4.687, 13.498], [8.832, 5.485, 11.002], [7.463, 8.735, 17.122], [3.541, 6.37, 6.859], [8.438, 3.956, 7.191], [7.894, 0.039, 9.927], [2.795, 9.296, 5.537], [7.479, 2.781, 11.297], [5.598, 9.187, 6.117], [9.59, 9.691, 11.908], [0.24, 7.899, 5.67], [1.962, 6.394, 11.226], [7.742, 3.143, 21.875], [0.55, 1.485, 12.248], [1.616, 5.299, 19.772], [2.278, 5.858, 17.954], [7.741, 10.144, 21.876], [3.903, 1.389, 22.372], [4.164, 1.468, 17.69], [1.238, 6.638, 23.467], [7.785, 1.391, 23.832], [10.27, 6.64, 22.074], [10.269, 3.14, 22.076], [2.102, 1.993, 17.872], [2.532, 4.889, 23.844], [1.238, 3.138, 23.468], [1.592, 8.758, 19.506], [9.648, 1.256, 20.247], [0.654, 0.504, 18.143], [7.785, 4.89, 23.831], [6.492, 3.138, 23.462], [3.822, 9.293, 17.563], [9.155, 4.889, 22.36], [0.143, 10.124, 16.297], [1.694, 7.938, 14.266], [1.034, 1.556, 14.153], [0.092, 1.388, 23.888], [8.393, 4.417, 17.727], [9.686, 5.936, 12.304], [5.346, 1.388, 23.893], [2.663, 1.032, 19.702], [2.039, 0.912, 15.951], [1.238, 10.138, 23.468], [0.091, 4.89, 23.89], [2.492, 6.642, 21.886], [8.346, 1.748, 18.114], [7.868, 0.283, 19.494], [3.683, 5.129, 20.224], [6.538, 5.405, 17.383], [10.268, 10.138, 22.077], [9.354, 4.764, 20.252], [1.208, 3.432, 19.258], [5.016, 10.138, 22.08], [6.492, 6.637, 23.461], [2.532, 1.392, 23.845], [5.345, 8.387, 23.893], [8.768, 6.686, 19.499], [9.155, 1.389, 22.36], [8.863, 4.361, 14.676], [2.49, 3.143, 21.885], [7.743, 6.642, 21.875], [2.477, 7.925, 17.97], [8.836, 9.537, 16.845], [2.533, 8.391, 23.842], [3.904, 8.388, 22.371], [8.934, 8.572, 20.167], [5.034, 6.535, 19.818], [5.345, 4.888, 23.893], [7.784, 8.39, 23.83], [6.217, 1.009, 19.999], [1.013, 10.477, 20.126], [9.569, 3.198, 18.935], [0.091, 8.387, 23.89], [5.016, 3.138, 22.08], [0.242, 6.393, 14.959], [6.492, 10.137, 23.462], [9.156, 8.388, 22.36], [3.107, 3.438, 16.703], [4.279, 8.356, 20.192], [0.699, 9.786, 14.362], [5.016, 6.638, 22.079], [3.903, 4.888, 22.372], [2.49, 10.144, 21.886], [6.828, 5.799, 19.483], [0.152, 3.211, 17.076], [9.329, 5.903, 14.041], [3.378, 8.704, 14.694], [1.416, 4.872, 16.166], [8.612, 2.894, 16.105], [8.302, 7.321, 14.232], [1.851, 4.974, 12.06], [2.637, 5.88, 14.585], [4.707, 9.939, 12.439], [9.902, 1.372, 15.229], [6.617, 7.354, 14.661], [4.884, 1.758, 15.269], [2.212, 9.982, 12.141], [4.375, 3.155, 11.872], [4.622, 10.368, 19.247], [0.197, 6.512, 19.076], [4.86, 6.529, 17.894], [6.445, 8.729, 15.819], [0.623, 10.391, 11.538], [5.836, 3.562, 17.009], [4.07, 10.318, 15.738], [6.279, 5.904, 15.492]]}, "structure_after_r2SCAN": {"cell_angstrom": [10.5, 10.5, 29.0], "elements": "O O O O O O Si O Si Si Si O O O O O Si Si Si O O O O O O Si Si Si O O O Si O O O O Si O O O O Si O O O O Si Si O O Si Si O O Si O O O O O Si Si Si Si O O O Si O O O Si O O Hf O O Hf O Hf O O O Hf O Hf O O O O Hf O Hf Hf Hf Hf O O O O O O Hf O O O Hf O Hf O O O O Hf O O Hf Hf O O O Hf O O Hf O Hf O O O Hf Hf O O O Hf Hf O O O O Hf O O O Ge O Lu Lu O O O O O Ge O O Ge Lu O O O Ge O Lu O", "tags": "1011100110110100010100100110001000010111100100001000111100111110010101012111221222212211122121112112112221111211222212122112211221112212211122211111111111111111111111", "positions_angstrom": [[7.783, 2.628, 9.696], [5.072, 6.774, 6.404], [5.799, 5.789, 9.706], [7.913, 4.352, 11.603], [1.65, 7.689, 12.228], [7.881, 7.636, 6.067], [1.552, 8.604, 6.41], [3.492, 6.555, 10.561], [4.232, 5.411, 9.686], [4.148, 9.952, 6.242], [8.246, 10.556, 11.568], [8.012, 7.522, 17.498], [2.979, 3.093, 6.311], [7.197, 9.704, 12.41], [3.766, 5.393, 8.134], [9.77, 1.144, 8.499], [4.413, 2.364, 6.543], [5.842, 8.894, 12.131], [8.202, 1.289, 8.903], [3.984, 3.928, 10.314], [1.189, 4.68, 7.893], [5.832, 3.13, 6.235], [3.419, 1.883, 12.426], [2.469, 7.542, 7.274], [9.342, 5.638, 5.346], [4.734, 2.842, 16.399], [3.568, 0.388, 11.775], [9.357, 4.074, 5.793], [6.7, 7.83, 8.259], [0.802, 9.751, 7.273], [1.079, 6.597, 9.81], [0.252, 5.694, 8.754], [4.373, 0.968, 5.695], [9.897, 6.681, 7.754], [2.63, 5.498, 5.811], [8.018, 6.808, 10.417], [3.447, 0.871, 8.696], [8.282, 1.621, 12.035], [0.763, 9.93, 9.881], [5.975, 2.576, 11.713], [1.741, 3.73, 14.188], [7.42, 2.819, 6.515], [1.883, 1.278, 8.513], [4.177, 4.399, 13.135], [0.444, 3.66, 5.705], [4.423, 2.023, 8.131], [1.805, 4.212, 6.436], [0.62, 0.262, 8.512], [5.829, 8.302, 10.639], [3.784, 10.035, 7.835], [9.432, 7.019, 6.214], [6.34, 7.835, 6.681], [5.694, 7.711, 13.214], [9.726, 4.916, 9.758], [6.603, 7.193, 9.744], [6.718, 9.796, 18.203], [8.34, 2.939, 5.107], [7.462, 1.465, 7.448], [1.099, 8.683, 16.461], [3.826, 0.582, 10.216], [2.65, 4.899, 13.425], [8.859, 5.53, 10.988], [7.526, 9.014, 17.016], [3.541, 6.37, 6.859], [8.438, 3.956, 7.191], [7.89, 0.064, 9.947], [2.795, 9.296, 5.537], [7.504, 2.838, 11.275], [5.598, 9.187, 6.117], [9.621, 9.794, 11.924], [0.24, 7.899, 5.67], [1.968, 6.546, 11.16], [7.819, 3.532, 21.77], [0.59, 1.644, 12.115], [1.682, 5.567, 19.674], [2.361, 6.141, 17.853], [7.818, 10.533, 21.771], [3.98, 1.778, 22.268], [4.297, 1.663, 17.524], [1.315, 7.027, 23.363], [7.862, 1.78, 23.728], [10.347, 7.029, 21.969], [10.346, 3.529, 21.971], [2.24, 2.247, 17.728], [2.61, 5.278, 23.739], [1.315, 3.527, 23.363], [1.557, 9.183, 19.565], [9.709, 1.639, 20.151], [0.734, 0.85, 18.049], [7.862, 5.28, 23.726], [6.57, 3.527, 23.357], [3.659, 9.493, 17.556], [9.232, 5.278, 22.255], [0.163, 10.472, 16.193], [1.68, 8.192, 14.166], [1.165, 1.779, 14.008], [0.169, 1.778, 23.784], [8.536, 4.683, 17.663], [9.741, 6.038, 12.24], [5.423, 1.777, 23.789], [2.808, 1.374, 19.577], [2.121, 1.137, 15.826], [1.316, 10.527, 23.364], [0.168, 5.279, 23.785], [2.569, 7.031, 21.782], [8.479, 2.019, 17.993], [7.95, 0.568, 19.369], [3.736, 5.513, 20.123], [6.673, 5.593, 17.323], [10.345, 10.527, 21.972], [9.682, 5.157, 20.103], [1.356, 3.701, 19.122], [5.093, 10.528, 21.976], [6.569, 7.026, 23.357], [2.61, 1.781, 23.74], [5.422, 8.776, 23.788], [8.921, 7.047, 19.357], [9.232, 1.778, 22.256], [8.925, 4.595, 14.603], [2.567, 3.532, 21.78], [7.82, 7.032, 21.77], [2.187, 8.211, 17.977], [8.841, 9.902, 16.728], [2.61, 8.78, 23.737], [3.982, 8.777, 22.266], [8.958, 8.93, 20.027], [5.157, 6.869, 19.692], [5.422, 5.277, 23.788], [7.862, 8.779, 23.725], [6.307, 1.306, 19.842], [1.101, 10.929, 20.07], [9.72, 3.477, 18.822], [0.168, 8.776, 23.785], [5.093, 3.528, 21.976], [0.326, 6.606, 14.875], [6.569, 10.526, 23.358], [9.233, 8.778, 22.255], [3.279, 3.675, 16.572], [4.388, 8.674, 20.116], [0.702, 10.034, 14.273], [5.094, 7.027, 21.974], [3.98, 5.277, 22.267], [2.567, 10.534, 21.781], [6.995, 6.13, 19.422], [0.27, 3.488, 16.963], [9.407, 6.116, 13.972], [3.353, 8.924, 14.652], [1.569, 5.109, 16.079], [8.689, 3.126, 16.012], [8.387, 7.549, 14.112], [1.906, 5.14, 12.006], [2.731, 6.112, 14.478], [4.733, 10.025, 12.412], [10.022, 1.683, 15.09], [6.716, 7.534, 14.598], [4.972, 1.917, 15.117], [2.22, 10.119, 12.175], [4.411, 3.254, 11.868], [4.694, 10.62, 19.137], [0.411, 7.011, 18.96], [5.045, 6.686, 17.795], [6.498, 8.933, 15.722], [0.637, 10.506, 11.518], [6.018, 3.728, 16.842], [4.158, 10.462, 15.723], [6.461, 6.076, 15.435]]}, "run_times": ["melt and quench of 2 cells with the learned potential PET-MAD, 64 runs (166 atoms): 2,081 to 5,269 s each on 4 vCPUs (AMD EPYC, Intel Xeon).", "r²SCAN relaxation, 128 runs (166 atoms): 111 to 739 s each on 16 vCPUs (AMD EPYC, Intel Xeon).", "HSE06 single point, 4 runs (166 atoms): 415 to 2,049 s each on 16 vCPUs (AMD EPYC, Intel Xeon)."]}